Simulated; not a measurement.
{"formula": "C15H9N", "space_group": "Fdd2", "property": "relaxed structure and formation energy", "method": {"name": "r²SCAN+rVV10", "program": "dft", "known_error": "On molecular and organic crystals with hydrogen in our tests, none with a Hubbard U, it put 14 formation energies 0.1 eV per atom below their measured enthalpies, and made volumes 5% too small, on average. Its competing phases and elements may have used any of our builds. Put on one zero, their energies agreed within 0.13 meV per atom in nine of ten, but about one magnetic run in fifty ended in another state."}, "notes": ["The hull is built from a list of measured and predicted phases of these elements, in the same method. Most of those were relaxed by a learned potential and then loosely by DFT, which in a few left the potential's cell as it was.", "The formation energy leaves out zero-point energy, which matters with so much hydrogen.", "The cohesive energy is relative to free atoms, and not to free molecules.", "An organic compound can lie far above the hull and still keep, since its bonds change only over high barriers.", "The groups are judged by their atoms' distances, and leave out bonds to metals.", "A label such as C1 counts that element's sites, in the structure's order.", "The formation energy is relative to graphite, H₂ molecules and N₂ molecules.", "Our list of phases has no other structure of this formula, so none was compared.", "In a crystal of molecules, the gap in r²SCAN+rVV10 was typically 35 to 45% narrower than by G₀W₀ in our tests."], "values": {"formation_energy_eV_per_atom": 0.209, "energy_above_hull_meV_per_atom": 345, "cohesive_energy_eV_per_atom": 5.45, "band_gap_eV": 2.32, "gap_is_direct": false, "least_direct_gap_eV": 2.76, "density_g_per_cm3": 1.35, "volume_Å3_per_atom": 10.02, "magnetic_order": "none", "covalent_groups_of_non_metals_per_formula_unit": {"C15H9N": 1}, "dimensions_of_bonding": 0, "is_polar": true, "nearest_neighbours_Å": {"C–H": 1.08, "C–C": 1.21, "C–N": 1.34}, "neighbours": {"C1, C2 and C5": "2 C (1 at 1.21 and 1 at 1.41 to 1.42 Å) (180° apart)", "C3, C4 and C7": "3 C at 1.40 to 1.42 Å", "C6": "1 H at 1.08 Å and 1 C at 1.21 Å", "C8, C9 and C11": "1 H at 1.08 Å and 2 C at 1.38 to 1.41 Å (C–C–C 119 to 121°)", "C10": "1 H at 1.09 Å, 1 N at 1.34 Å and 1 C at 1.38 Å (N–C–C 124°)", "H1, H2, H3, H4 and H5": "1 C at 1.08 to 1.09 Å", "N": "2 C at 1.34 Å (117° apart)"}, "lowest_mixture_of_other_formulas": [{"formula": "C", "share_of_atoms": 0.54}, {"formula": "CH4", "space_group": "I-43m", "share_of_atoms": 0.3, "formation_energy_eV_per_atom": -0.258, "structure_is_from": "the Materials Project"}, {"formula": "NH3", "space_group": "P2_13", "share_of_atoms": 0.16, "formation_energy_eV_per_atom": -0.365, "structure_is_from": "the Materials Project"}], "energy_above_that_mixture_meV_per_atom": 345}, "structure": {"cell": {"a": 7.525, "b": 17.197, "c": 15.488}, "sites": [["C", "8a", 0, 0, 0], ["C", "8a", 0, 0, 0.0784], ["C", "8a", 0, 0, 0.1696], ["C", "8a", 0, 0, 0.351], ["C", "8a", 0, 0, 0.4426], ["C", "8a", 0, 0, 0.5207], ["C", "8a", 0, 0, 0.9088], ["C", "16b", 0.0174, 0.4301, 0.7158], ["C", "16b", 0.0183, 0.4301, 0.8049], ["C", "16b", 0.0289, 0.0651, 0.7723], ["C", "16b", 0.03, 0.0684, 0.8616], ["H", "8a", 0, 0, 0.5905], ["H", "16b", 0.0312, 0.3757, 0.6814], ["H", "16b", 0.034, 0.3757, 0.8393], ["H", "16b", 0.0536, 0.1232, 0.8941], ["H", "16b", 0.0539, 0.1177, 0.7356], ["N", "8a", 0, 0, 0.7271]], "relaxed_in": "r²SCAN+rVV10", "before_relaxation": {"source": "a measured one from the Crystallography Open Database", "space_group": "Fdd2", "cell": {"a": 7.748, "b": 17.491, "c": 15.588}, "sites": [["C", "8a", 0, 0, 0], ["C", "8a", 0, 0, 0.0768], ["C", "8a", 0, 0, 0.1687], ["C", "8a", 0, 0, 0.3491], ["C", "8a", 0, 0, 0.4388], ["C", "8a", 0, 0, 0.5174], ["C", "8a", 0, 0, 0.9069], ["C", "16b", 0.0143, 0.4314, 0.7148], ["C", "16b", 0.0143, 0.432, 0.8032], ["C", "16b", 0.0363, 0.0639, 0.772], ["C", "16b", 0.036, 0.0665, 0.8614], ["H", "8a", 0, 0, 0.5786], ["H", "16b", 0.0219, 0.384, 0.685], ["H", "16b", 0.0266, 0.3852, 0.8342], ["H", "16b", 0.0607, 0.1131, 0.8911], ["H", "16b", 0.0625, 0.1095, 0.741], ["N", "8a", 0, 0, 0.7274]]}}, "measured": ["Measured at 123 K: a = 7.748 Å, b = 17.491 Å and c = 15.588 Å (Ohkita et al., Chemical Communications, 2001; COD 7114792). The relaxed volume is 5.1% smaller. In the measured cell, the relaxed fractional coordinates put every atom but H within 0.07 Å of its measured place, and every H within 0.19 Å. A measured place of H is often rough, above all where it was found with X-rays, which hardly see H and put it too near the atom that it is bonded to."], "notes_on_the_results": {"notes": ["DFT reaches this structure both by itself and after a learned potential has taken the relaxation's first steps. No distortion of lower symmetry was looked for, except any that an order of spins or orbitals brings, so the crystal may be unstable against one.", "Its volume ends 5% smaller than in the measured structure from which it began. The calculation leaves out thermal and zero-point expansion.", "The strongest bonds, judged by their lengths, form separate C₁₅H₉N groups, and the shortest contact between those is H–N at 2.12 Å. Between atoms other than H it is C–N at 3.20 Å.", "No moments survive from a start with parallel spins.", "The band gap is indirect, from the zone-boundary point k = (0, 0, 1) to the zone-boundary point k = (0, 1, 0). The least direct gap lies at the zone-boundary point k = (0, 1, 1). Here k is in the reciprocal axes of the conventional cell."]}, "run_times": {"relaxation_and_ground_state": ["The learned potential PET-MAD, first guess at the structure, which DFT may not use (50 atoms): 17 s on 4 vCPUs (Intel Xeon).", "r²SCAN+rVV10 single point, 2 runs (50 atoms, 3×3×3 k-mesh, spin-polarised): 13 to 15 s each on 16 vCPUs (AMD EPYC).", "r²SCAN+rVV10 relaxation, 5 runs (50 atoms): from 11 s (3×3×3 k-mesh, 2 steps) to 29 s (3×3×3 k-mesh, 12 steps) on 16 vCPUs (AMD EPYC), summing to 85 s.", "r²SCAN+rVV10 single point with band energies, 3 runs (50 atoms, 3×3×3 k-mesh): from 11 s (bands at 8 k-points) to 27 s (bands at 46 k-points) on 16 vCPUs (AMD EPYC), summing to 55 s.", "Together these used 46 vCPU-minutes."]}}